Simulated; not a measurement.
{"formula": "BaSr", "space_group": "P6_3/mmc", "property": "electric field gradients and quadrupole couplings", "method": {"name": "r²SCAN", "program": "dft", "known_error": "In our tests on 74 crystals, none a known magnet or with a U, 83 quadrupole couplings lay typically 10% from the measured ones, but small ones can be far off, and in four salts with nearly degenerate d orbitals Fe's Mössbauer splittings were mostly 1.6 to 3 times too large."}, "notes": ["The gradients are those of the magnetic state, whose order, uneven filling of the orbitals or slight distortion can give a site a gradient or an asymmetry that the structure's symmetry forbids."], "caution": "Some of these results are doubtful; see the notes after them.", "values": {"sites": null}, "structure": {"cell": {"a": 4.468, "c": 14.361}, "sites": [["Ba", "2c", "1/3", "2/3", 0.25], ["Sr", "2a", 0, 0, 0]], "relaxed_in": "r²SCAN", "starting_structure": "a calculated one from the Alexandria database"}, "ground_state": {"method": "r²SCAN", "program": "dft", "energy_above_hull_meV_per_atom": 0, "magnetic_order": "antiferromagnetic"}, "notes_on_the_results": {"notes": ["The gradients are for atoms at rest. Vzz is the tensor's principal value of largest size, in 10²¹ V/m², and η its asymmetry. C_Q is the size of eQVzz/h, for ¹³⁷Ba, which has spin 3/2 and Q = +236 mb (Stone, IAEA, INDC(NDS)-0833, 2021). None is given as a value, since a gradient at Ba didn't settle.", "The gradient at Ba didn't settle, since its Vzz of about −1.75 changes by 3.25 on a coarser mesh of k-points.", "Vzz at other sites: Sr +1.36. Vzz at Sr is unsure, since it changes much with the k-points.", "At another element's site that isn't called unsure, a coarser mesh of k-points may change the gradient by up to a quarter, or by 0.04 × 10²¹ V/m² where it is small.", "The remaining notes are on the crystal's structure and ground state.", "Only some starts reach its moments, and DFT often gives such a metal moments that the real one lacks, so this one's may not be real.", "In its magnetic order, a distortion shifts atoms by up to 0.01 Å, which is averaged out in the structure that is given."]}, "run_times": {"this_property": ["r²SCAN single point with electric field gradients, 2 runs (8 atoms, spin-polarised): 3.1 min (588 k-points) and 6.8 min (972 k-points) on 16 vCPUs (Intel Xeon)."]}}